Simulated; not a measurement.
{"formula": "HgFe2Cl8", "space_group": "C2/m", "property": "band gap", "method": {"name": "HSE06, without phonons or spin–orbit coupling, but for the values that name the coupling", "program": "dft", "known_error": "In our tests on 44 magnetic insulators of 3d metals, HSE06 missed the measured gap, mostly an edge of absorption, by 0.7 eV on average, and was usually too wide."}, "notes": ["Whether the gap is direct is judged in the zone of the magnetic cell, which is twice as large as the crystal's primitive cell and folds its bands.", "Excitations within a partly filled d shell can absorb light far below this gap.", "That is with the moments along c, and is only an estimate, since a magnet's band edges may be other states in the two methods.", "The remaining notes are on the crystal's structure and ground state.", "r²SCAN+U+rVV10 can choose the wrong magnetic order, or give one to a crystal that really has none."], "caution": "The crystal's structure or ground state is in some doubt; see the notes after the results.", "values": {"band_gap_eV": 3.23, "gap_type": "direct", "least_direct_gap_eV": 3.23, "band_gap_with_spin_orbit_eV": 3.21, "sizes_of_the_largest_moments_within_atomic_spheres_μB": {"Fe": 3.9, "Cl": 0.19}}, "structure": {"cell": {"a": 12.952, "b": 7.408, "c": 6.155, "beta": 95.43}, "sites": [["Hg", "2a", 0, 0, 0], ["Fe", "4i", 0.181, 0, 0.6303], ["Cl", "4i", 0.1769, 0, 0.2674], ["Cl", "4i", 0.3417, 0, 0.7554], ["Cl", "8j", 0.0918, 0.2348, 0.7483]], "relaxed_in": "r²SCAN+U+rVV10 (U = 2.5 eV on Fe)", "starting_structure": "a calculated one from the Alexandria database"}, "ground_state": {"method": "r²SCAN+U+rVV10", "program": "dft", "energy_above_hull_meV_per_atom": 71, "band_gap_eV": 2.38, "band_gap_with_spin_orbit_eV": 2.36, "magnetic_order": "antiferromagnetic"}, "notes_on_the_results": {"notes": ["The gap with spin–orbit coupling is HSE06's, less the 0.02 eV that the coupling takes from the gap in r²SCAN+U+rVV10 on this structure.", "The remaining notes are on the crystal's structure and ground state.", "The crystal's relaxation moved far from the starting structure."]}, "run_times": {"this_property": ["HSE06 single point with band energies (22 atoms, 18 k-points, bands at 5 k-points, spin-polarised): 67 s on 32 vCPUs (Intel Xeon)."]}}